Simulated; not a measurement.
{"formula": "Hf2ZrGa2", "space_group": "P4/mbm", "property": "orbital make-up of the electronic states", "method": {"name": "r²SCAN, with Löwdin's projections of the states", "program": "our DFT code", "known_error": "In our tests on 61 crystals, our DFT code and VASP agreed within 0.05 eV on a centre and 1 point on a share nine times in ten, but another choice of orbitals often changes a share by 10 to 60% of itself, and typically moves a centre by 0.1 eV, or by 0.3 for an early metal's d and 0.7 for a metal's p."}, "notes": ["Our DFT code projects the states on free atoms' orbitals, made orthogonal by Löwdin's method, and our own script averages over energy, so counts and shares are approximate.", "A shell's centre is the mean energy of the middle 80% of its filled states, over all its element's atoms, and its marks are the means around their 10% and 90% points. Its count includes its share of the bonds, so a formally empty shell has one too.", "Energies are from the Fermi level, and states are counted down to −17 eV. A shell may have gaps between its marks, so its centre is a mean and needn't be a level. Weight in a distant band can pull a mark far out, and the centre too.", "Densities of states are of both spins, and are converged to about 5%, except beside narrow peaks and in dips. Those at the Fermi level are averaged over about 0.1 eV, so beside a steep edge they take in its tail.", "The rest of the states lies in shells that aren't named, such as most elements' outer s, or in no orbital, as between the atoms. Most metals' empty p shells aren't projected on, so their neighbours' counts and shares take in part of that weight.", "These states are calculated without spin–orbit coupling, which would split Hf 5d."], "caution": "The crystal's structure or ground state is in some doubt; see the notes after the results.", "values": {"filled_shells": {"Hf 5d": {"electrons_per_atom": 3.0, "centre_eV": -1.51, "lower_mark_eV": -5.3, "upper_mark_eV": -0.2}, "Zr 4d": {"electrons_per_atom": 3.0, "centre_eV": -1.21, "lower_mark_eV": -4.1, "upper_mark_eV": -0.2}, "Ga 4s": {"electrons_per_atom": 1.0, "centre_eV": -6.62, "lower_mark_eV": -8.6, "upper_mark_eV": -3.3}, "Ga 4p": {"electrons_per_atom": 2.5, "centre_eV": -2.29, "lower_mark_eV": -5.8, "upper_mark_eV": -0.6}}, "states_at_the_fermi_level_per_eV_per_atom": 0.69, "mean_states_per_eV_per_atom_in_ranges_from_the_fermi_level": {"−1.5 to 0 eV": 1.05, "−0.3 to 0 eV": 1.17, "0 to 0.3 eV": 0.57, "0 to 1.5 eV": 0.47}, "shares_at_the_fermi_level_percent": {"Hf 5d": 49, "Zr 4d": 31, "Ga 4p": 12, "the rest": 8}, "states_at_the_fermi_level_per_eV_per_atom_of_its_element": {"Hf 5d": 0.85, "Zr 4d": 1.08, "Ga 4s": 0.007, "Ga 4p": 0.2}}, "structure": {"cell": {"a": 7.278, "c": 3.666}, "sites": [["Hf", "4g", 0.177, 0.677, 0], ["Zr", "2b", 0, 0, 0.5], ["Ga", "4h", 0.3778, 0.8778, 0.5]], "relaxed_in": "r²SCAN", "starting_structure": "a calculated one from the Alexandria database"}, "ground_state": {"method": "r²SCAN", "program": "our DFT code", "energy_above_hull_meV_per_atom": 38, "magnetic_order": "antiferromagnetic"}, "notes_on_the_results": {"notes": ["Within 1.5 eV of the Fermi level the density of states, per eV and atom and averaged over about 0.1 eV, is highest (1.32) at −0.25 eV. It stays above half of that from −1.68 to +0.03 eV, which reaches beyond those 1.5 eV. Within 1.5 eV of the Fermi level it is lowest (0.30) at +1.35 eV.", "The remaining notes are on the crystal's structure and ground state.", "DFT often gives a metal weak moments that the real one lacks, so this one's may not be real."]}, "run_times": {"this_property": ["Our DFT code, r²SCAN single point with density of states (20 atoms, 5×5×5 k-mesh, 9×9×9 k-mesh for the density of states, spin-polarised): 76 s on 16 vCPUs (AMD EPYC)."]}}